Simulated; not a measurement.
{"material": "amorphous Cu₅₂Mo₄₈", "family": "amorphous metals", "design": {"base": "Cu", "second": "Mo", "second_percent": 48, "third": null, "third_percent": 0, "fourth": null, "fourth_percent": 0}, "nominal_atomic_percent": {"Cu": 52.0, "Mo": 48.0}, "method": "One cell of this glass, which learned potentials quenched from the melt and DFT then relaxed. One cell's values scatter about the glass's. So fast a quench leaves more disorder than a real glass has, and the composition may really crystallise or unmix. VASP then calculated the cells in r²SCAN at one k-point, without spin. A cell counts as relaxed if no force is over 0.15 eV/Å. For the moduli, our DFT code relaxed the atoms of this cell further, to a tolerance of 0.01 eV/Å, in r²SCAN at one k-point, at VASP's volume and with spin treated as in VASP. No atom moved by more than 0.02 Å. Our DFT code then relaxed the atoms again under each of six strains, at ±1%. A cell gives no moduli if an atom then moves by over 0.15 Å. One k-point is coarse for a metal, so a finer mesh could move the moduli either way. The moduli are Voigt's averages, an upper bound. Neighbours are counted within the mean of their solid-angle shells, and their means are over the atoms. The mean bond length averages each kind of bond's median. The formation energy is from the elements' crystals and molecules, whose runs had their own cutoff and k-meshes, with no correction.", "check_against_measurements": {"summary": "Against measurements on amorphous metals, this method's mean error, and its root-mean-square error in a change, were: density 3% high and 9% (31 cases); Young's modulus 9% low and 17% (58 cases, and 2 with no value). Over amorphous materials of all sorts, they were 1% high and 2% for 50 bond lengths, and 1% high and 13% for 53 coordination numbers. No formation energy or thermal conductivity was compared. Magnetisations were compared almost only for alloys rich in Fe, Co and Ni. The spins start parallel, so a dilute alloy can keep a moment here and really be no ferromagnet, as Co₄₅Y₅₅ did, with 0.12 T. Moduli for which DFT relaxed the atoms under strain, as here, weren't compared with measurements. In those that were, a learned potential proposed how the atoms shift, which relaxes them less fully, and so gives stiffer values. So this record's method is probably further below measured moduli, on average, than that comparison shows.", "properties": {"density": {"bar": "missed, with an error in a change of 9%, against a bar of 5.5% and 80% for predicting no change", "least_change_taken_as_resolved": "10%"}, "Young's modulus": {"bar": "unchecked", "least_change_taken_as_resolved": "22%"}}}, "caution": "Some of these results are doubtful; see the notes after them.", "atoms_in_the_cell": {"Cu": 52, "Mo": 48}, "density_g_per_cm3": 9.475, "youngs_modulus_gpa": 102.241, "mean_coordination": 12.36, "mean_bond_length_angstrom": 2.706, "formation_energy_ev_per_atom": 0.297, "bulk_modulus_gpa": 187.24, "shear_modulus_gpa": 36.282, "failures": [], "structure_from_the_learned_potential": {"cubic_cell_side_angstrom": 11.158, "positions_angstrom": {"Cu": [[6.227, 10.39, 8.356], [4.893, 6.317, 4.398], [8.67, 2.99, 4.071], [2.748, 8.688, 8.926], [10.995, 2.671, 4.514], [3.952, 1.606, 3.436], [0.307, 4.447, 2.915], [7.531, 8.935, 9.989], [4.559, 1.698, 5.805], [1.698, 7.302, 5.485], [1.546, 1.031, 3.73], [4.664, 4.11, 3.52], [4.196, 5.931, 1.917], [4.055, 8.198, 5.544], [6.677, 9.9, 0.768], [2.547, 5.349, 4.191], [4.514, 10.518, 6.371], [9.707, 9.627, 9.173], [2.656, 10.639, 10.574], [7.895, 0.822, 3.908], [9.159, 5.889, 2.493], [0.444, 6.681, 3.559], [9.484, 3.526, 1.937], [2.346, 0.562, 6.127], [2.202, 9.348, 6.706], [10.888, 9.647, 7.113], [8.246, 2.019, 8.117], [5.376, 0.3, 10.598], [2.317, 2.907, 5.17], [5.022, 8.395, 7.847], [4.744, 2.944, 1.453], [3.839, 11.059, 8.542], [10.338, 0.78, 8.468], [5.654, 11.016, 4.026], [2.466, 3.462, 2.614], [3.13, 2.216, 7.682], [5.699, 1.633, 8.298], [9.141, 1.363, 5.924], [8.424, 10.826, 7.535], [0.049, 0.403, 5.672], [1.397, 11.029, 8.431], [4.868, 9.181, 10.158], [5.614, 7.541, 0.561], [6.749, 0.671, 6.145], [7.992, 7.537, 1.064], [6.059, 0.994, 1.85], [9.297, 3.623, 6.452], [6.598, 5.93, 2.322], [6.168, 2.339, 4.072], [7.079, 3.458, 2.072], [1.804, 5.909, 1.68], [9.779, 5.143, 4.602]], "Mo": [[4.209, 10.193, 1.644], [6.603, 3.391, 6.493], [0.263, 4.345, 0.041], [4.222, 4.376, 6.167], [8.091, 0.355, 10.175], [11.115, 0.258, 11.005], [6.477, 9.067, 5.657], [1.403, 6.487, 9.974], [0.457, 2.637, 7.176], [8.784, 5.985, 6.959], [10.5, 4.542, 8.732], [4.086, 6.521, 9.719], [3.859, 2.274, 10.191], [9.893, 8.47, 2.891], [7.714, 7.308, 4.506], [1.206, 9.986, 1.739], [10.874, 7.216, 0.871], [0.339, 2.048, 1.624], [9.459, 9.656, 0.677], [0.718, 4.89, 6.167], [3.187, 6.479, 7.341], [6.118, 6.249, 6.796], [2.796, 7.916, 3.188], [5.845, 4.874, 0.021], [2.134, 4.462, 8.563], [2.887, 8.158, 0.636], [1.226, 2.256, 9.83], [8.529, 5.025, 0.075], [7.696, 4.388, 8.823], [2.98, 4.302, 0.065], [6.731, 2.601, 10.6], [9.569, 2.536, 10.486], [8.579, 1.048, 1.32], [7.739, 9.692, 2.979], [10.209, 7.6, 5.521], [8.14, 8.282, 7.492], [4.872, 4.304, 8.67], [6.741, 6.66, 9.348], [10.315, 0.14, 3.008], [9.481, 6.877, 9.815], [8.949, 9.897, 5.205], [5.433, 8.387, 2.99], [2.645, 1.231, 1.227], [0.813, 9.496, 4.301], [3.235, 10.232, 4.034], [0.335, 7.078, 7.798], [0.627, 8.896, 10.293], [7.035, 4.821, 4.64]]}}, "structure_relaxed_by_dft": {"cubic_cell_side_angstrom": 11.15, "positions_angstrom": {"Cu": [[6.232, 10.369, 8.369], [4.96, 6.333, 4.283], [8.717, 2.98, 4.004], [2.743, 8.703, 8.937], [11.061, 2.683, 4.536], [3.874, 1.575, 3.445], [0.164, 4.455, 2.812], [7.536, 8.912, 9.993], [4.567, 1.688, 5.851], [1.802, 7.323, 5.489], [1.52, 0.995, 3.75], [4.663, 4.194, 3.27], [4.185, 6.087, 1.785], [4.138, 8.126, 5.564], [6.602, 9.887, 0.732], [2.603, 5.352, 4.181], [4.527, 10.473, 6.412], [9.678, 9.593, 9.16], [2.634, 10.673, 10.569], [7.791, 0.835, 3.949], [9.127, 5.831, 2.481], [0.494, 6.632, 3.602], [9.384, 3.477, 1.786], [2.375, 0.594, 6.183], [2.229, 9.344, 6.716], [10.88, 9.578, 7.113], [8.277, 2.025, 8.039], [5.347, 0.327, 10.633], [2.388, 2.926, 5.19], [5.014, 8.357, 7.866], [4.769, 2.716, 1.437], [3.83, 11.135, 8.557], [10.357, 0.782, 8.352], [5.566, 11.034, 4.095], [2.351, 3.435, 2.664], [3.182, 2.258, 7.702], [5.776, 1.653, 8.332], [9.167, 1.342, 5.841], [8.424, 10.81, 7.486], [0.097, 0.396, 5.752], [1.38, 10.975, 8.439], [4.836, 9.204, 10.156], [5.675, 7.59, 0.542], [6.731, 0.672, 6.17], [8.04, 7.564, 1.066], [6.154, 0.911, 1.92], [9.377, 3.603, 6.437], [6.591, 5.966, 2.247], [6.06, 2.395, 4.088], [7.024, 3.463, 2.089], [1.806, 5.91, 1.665], [9.758, 5.155, 4.614]], "Mo": [[4.087, 10.335, 1.752], [6.679, 3.387, 6.466], [0.206, 4.365, 0.035], [4.374, 4.4, 6.078], [8.097, 0.38, 10.073], [11.062, 0.202, 10.879], [6.534, 9.121, 5.648], [1.413, 6.498, 10.042], [0.546, 2.687, 7.197], [8.8, 5.97, 6.947], [10.508, 4.554, 8.73], [4.086, 6.535, 9.812], [3.899, 2.308, 10.188], [9.896, 8.413, 2.962], [7.716, 7.273, 4.439], [1.145, 9.981, 1.786], [10.868, 7.254, 0.937], [0.254, 1.997, 1.614], [9.422, 9.71, 0.718], [0.734, 4.944, 6.113], [3.134, 6.462, 7.445], [6.108, 6.255, 6.786], [2.777, 7.917, 3.144], [5.74, 4.758, 0.018], [2.163, 4.428, 8.589], [2.853, 8.216, 0.613], [1.215, 2.235, 9.865], [8.483, 5.082, 0.054], [7.713, 4.364, 8.833], [3.028, 4.257, 0.123], [6.815, 2.541, 10.638], [9.604, 2.501, 10.385], [8.633, 0.958, 1.356], [7.653, 9.733, 2.921], [10.281, 7.531, 5.582], [8.127, 8.257, 7.445], [4.895, 4.284, 8.675], [6.71, 6.644, 9.351], [10.251, 0.205, 3.161], [9.441, 6.86, 9.769], [8.967, 9.865, 5.16], [5.418, 8.483, 3.005], [2.553, 1.286, 1.194], [0.673, 9.416, 4.361], [3.16, 10.172, 4.12], [0.373, 7.045, 7.807], [0.616, 8.891, 10.312], [7.024, 4.809, 4.559]]}}, "notes_on_the_results": {"known_limit": "A later test found that the cells of amorphous Cu₅₂Mo₄₈ have partly unmixed. On average, Cu is 69% of the atoms in a cell's richer half and 33% in the other, where a random mix would give about 60% and 44%. The means over the cells may therefore depend on their size, and needn't be a uniform film's."}, "run_times": ["tight r²SCAN relaxation in our DFT code, 6 runs (100 atoms): 36 to 82 s each on 16 vCPUs (AMD EPYC, Intel Xeon).", "r²SCAN relaxations in our DFT code at a strain of each sign, 22 runs (100 atoms): 56 to 241 s each on 16 vCPUs (AMD EPYC, Intel Xeon)."]}